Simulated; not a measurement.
{"formula": "CuAu3Zn", "space_group": "C2/c", "property": "Mössbauer parameters", "of": {"nucleus": "197Au"}, "method": {"name": "r²SCAN", "program": "dft", "known_error": "Those of linear gold(I) were 11 to 38% too small, and those of square-planar gold(III) up to 1.9 mm/s off, most of all where the measured one is near zero."}, "notes": ["Spin–orbit coupling is left out, which can move the gradients at and beside Au. In our tests it moved some heavy elements' by next to nothing, and Bi's in Bi₂Se₃ by over half."], "values": {"sites": {"Au1": {"isomer_shift_mm_per_s": null, "quadrupole_splitting_mm_per_s": 0.8, "Vzz_1e21_V_per_m2": 7.49, "asymmetry": 0.1, "Vzz_axis": "at 62° to its shortest bond (to Cu)"}, "Au2": {"isomer_shift_mm_per_s": null, "quadrupole_splitting_mm_per_s": 0.99, "Vzz_1e21_V_per_m2": 8.62, "asymmetry": 0.74, "Vzz_axis": "at 50° to its shortest bond (to Zn)"}, "Au3": {"isomer_shift_mm_per_s": null, "quadrupole_splitting_mm_per_s": 0.83, "Vzz_1e21_V_per_m2": 7.8, "asymmetry": 0.07, "Vzz_axis": "at 62° to its shortest bond (to Cu)"}}}, "structure": {"cell": {"a": 4.57, "b": 15.117, "c": 4.572, "beta": 99.71}, "sites": [["Cu", "4e", 0, 0.152, 0.25], ["Au", "4e", 0, 0.5595, 0.25], ["Au", "4e", 0, 0.7503, 0.25], ["Au", "4e", 0, 0.9413, 0.25], ["Zn", "4e", 0, 0.3468, 0.25]], "relaxed_in": "r²SCAN", "starting_structure": "a calculated one from the Alexandria database"}, "ground_state": {"method": "r²SCAN", "program": "dft", "energy_above_hull_meV_per_atom": 3, "magnetic_order": "none"}, "notes_on_the_results": {"notes": ["The parameters are for atoms at rest. Velocities are for the γ ray of 77.3 keV. The splitting has the sign of eQVzz, for the ground level's tabulated quadrupole moment Q of +547 mb (Stone, IAEA, INDC(NDS)-0833, 2021). A site's number counts its element's sites in the structure's order.", "At Au1 the isomer shift comes out as +0.81 mm/s.", "At Au2 the isomer shift comes out as +1.45 mm/s.", "At Au3 the isomer shift comes out as +0.63 mm/s.", "By Löwdin's projections in the DFT code, Au1's d orbitals hold 9.78 electrons, and dxy + dx²−y² − (dxz + dyz)/2 − dz² is 0.00, with z along the axis of Vzz; Au2's d orbitals hold 9.77 electrons, and dxy + dx²−y² − (dxz + dyz)/2 − dz² is −0.01, with z along the axis of Vzz; Au3's d orbitals hold 9.78 electrons, and dxy + dx²−y² − (dxz + dyz)/2 − dz² is 0.00, with z along the axis of Vzz. These counts move charge from anions to cations, so they compare only between sites with like neighbours, and to about 0.03 electron. A positive imbalance makes Vzz more positive, but uneven p orbitals, which aren't counted, often outweigh it.", "The isomer shift is against a source in Pt, from the density at the nucleus by a straight line that is fitted to the measured shifts of 12 sites. It misses those by nearly a fifth of their range, so the shift isn't given as a value."]}, "run_times": {"this_property": ["r²SCAN single point with electric field gradients (10 atoms, 2,688 k-points): 1.8 min on 16 vCPUs (Intel Xeon).", "r²SCAN single point with electric field gradients on a coarser k-mesh as a check (10 atoms, 1,323 k-points): 63 s on 16 vCPUs (Intel Xeon).", "r²SCAN single point (10 atoms, 600 k-points): 23 s on 16 vCPUs (AMD EPYC).", "Together these used 51 vCPU-minutes."]}}